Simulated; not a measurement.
{"formula": "Sr6In2O", "space_group": "Fm-3m", "property": "phonon-limited electrical resistivity", "method": {"name": "An attempt at harmonic phonons and their coupling to each spin's electrons by linear response in PBEsol, without spin–orbit coupling", "program": "dft", "known_error": "It leaves out magnons and disorder of the spins, and in our tests it gave 0.24 to 0.79 times the measured resistivities of seven magnets that are ordered at 300 K, and Fe's current a polarisation of 21%, against 77% measured in a film (arXiv:2412.20531)."}, "notes": ["It's in PBEsol since we don't run r²SCAN's linear response on magnets.", "The remaining notes are on the crystal's structure and ground state.", "r²SCAN can give a metal moments that are too large, or that the real one lacks, and can choose the wrong order."], "structure": {"cell": {"a": 10.653}, "sites": [["Sr", "24e", 0.2403, 0, 0], ["In", "8c", 0.25, 0.25, 0.25], ["O", "4a", 0, 0, 0]], "relaxed_in": "r²SCAN", "starting_structure": "a calculated one from the Alexandria database"}, "values": {"resistivity_300K_microohm_cm": null}, "ground_state": {"method": "r²SCAN", "program": "dft", "energy_above_hull_meV_per_atom": 53, "magnetic_order": "ferromagnetic"}, "notes_on_the_results": {"notes": ["No value is given. Its moments change by 100% with the smearing and k-points of the linear response, so they are too fragile for it. For the linear response, the crystal was first relaxed again in PBEsol, where its volume is 3.5% smaller. The moments within its atoms' spheres are 7% below the ground state's, and its net moment is 1.30 μB per formula unit, against the ground state's 1.34."]}, "run_times": {"this_property": ["PBEsol single point, 2 runs (9 atoms, spin-polarised): 6 s (3×3×3 k-mesh) and 16 s (7×7×7 k-mesh) on 4 vCPUs (Intel Xeon).", "PBEsol relaxation (9 atoms, 5×5×5 k-mesh, spin-polarised, 5 steps): 16 s on 4 vCPUs (Intel Xeon).", "PBEsol DFPT electron–phonon coupling with its ground state and Boltzmann resistivity, stopped early after an imaginary phonon (9 atoms, 4×4×4 k-mesh, 2×2×2 q-mesh, spin-polarised): 56 s on 16 vCPUs (Intel Xeon).", "Together these used 17 vCPU-minutes."]}}